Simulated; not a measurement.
{"formula": "Cd2Re2O7", "space_group": "Fd-3m", "property": "magnetic order and moments", "units": {"net spin moment": "μB per formula unit", "spin moment of Re": "μB"}, "notes": ["An atom's calculated moment is the spin within a sphere whose radius is about 0.4 of its shortest bond. That isn't what is measured: in an ionic crystal it leaves out part of the ion's spin, a tenth in one test. So no difference from a measured moment is worked out.", "The measured volume is a single paper's, mostly at room temperature, and other papers' can differ from it by 1 or 2%.", "A hybrid's magnetic order is among a few collinear orders from r²SCAN's search.", "A ground state's net spin moment is of the spins alone.", "A ground state's spin moment of Re is of the spin within an atomic sphere.", "A ground state's magnetic order is among collinear orders.", "The starting structure is a measured one from the Crystallography Open Database, with 22 atoms in the primitive cell.", "Each ground state has the lowest of a few collinear magnetic orders, which needn't be the real crystal's.", "A method without structure_from relaxed the crystal itself. Its time sums all of its runs on this crystal, with any search of magnetic orders. A method with structure_from starts from that ground state, whose runs its time leaves out, and so does one with relaxed_again_from, which then relaxes the crystal by its own method. Runs on elements and free atoms, which many crystals share, are mostly left out too. Machines differ, so like runs' times can differ severalfold. K-points are counted before symmetry."], "notes_on_several_methods": [{"methods": ["LDA", "RPBE", "BEEF-vdW", "vdW-DF2", "MS2", "r²SCAN", "r²SCAN+D3", "r²SCAN+D4", "r²SCAN+rVV10"], "note": "The ground state's runs didn't search the filling of the open d or f shell, so a state of lower energy, perhaps with a gap, may have been missed."}], "calculated": {"the local density approximation": [{"method": "LDA", "program": "our DFT code", "qualified_as": {"magnetic order": "undecided"}, "values": {"magnetic order": "ferromagnetic", "net spin moment": 0.35, "spin moment of Re": 0.07}, "volume_above_measured_percent": -2.4, "vCPU_hours": 0.36, "longest_run": "Our DFT code, LDA relaxation (22 atoms, 6×6×6 k-mesh, spin-polarised, 5 steps): 26 s on 16 vCPUs (Intel Xeon)"}], "GGAs": [{"method": "BLYP", "program": "our DFT code", "values": {"magnetic order": "none", "net spin moment": 0.0, "spin moment of Re": 0.0}, "volume_above_measured_percent": 7.5, "vCPU_hours": 29, "longest_run": "Our DFT code, BLYP relaxation (44 atoms, 64 k-points, spin-polarised, 13 steps): 45 min on 16 vCPUs (Intel Xeon)"}, {"method": "PBE", "program": "our DFT code", "values": {"magnetic order": "none", "net spin moment": 0.0, "spin moment of Re": 0.0}, "volume_above_measured_percent": 4.1, "vCPU_hours": 29, "longest_run": "Our DFT code, PBE relaxation (44 atoms, 72 k-points, spin-polarised, 14 steps): 47 min on 16 vCPUs (Intel Xeon)"}, {"method": "PBEsol", "program": "our DFT code", "values": {"magnetic order": "none", "net spin moment": 0.0, "spin moment of Re": 0.0}, "volume_above_measured_percent": 0.4, "vCPU_hours": 2.4, "longest_run": "Our DFT code, PBEsol single point (44 atoms, 245 k-points): 6.7 min on 4 vCPUs (Intel Xeon)"}, {"method": "revPBE", "program": "our DFT code", "values": {"magnetic order": "none", "net spin moment": 0.0, "spin moment of Re": 0.0}, "volume_above_measured_percent": 6.0, "vCPU_hours": 2.2, "longest_run": "Our DFT code, revPBE single point (44 atoms, 150 k-points, spin-polarised): 1.8 min on 16 vCPUs (AMD EPYC)"}, {"method": "RPBE", "program": "our DFT code", "qualified_as": {"magnetic order": "with moments that are too faint to trust", "net spin moment": "in its own antiferromagnetic order"}, "values": {"magnetic order": "antiferromagnetic", "net spin moment": 0.0, "spin moment of Re": 0.06}, "volume_above_measured_percent": 6.7, "vCPU_hours": 3.7, "longest_run": "Our DFT code, RPBE single point with band energies (44 atoms, 150 k-points, bands at 32 k-points, spin-polarised): 2.0 min on 16 vCPUs (AMD EPYC)"}], "GGAs with dispersion forces": [{"method": "BEEF-vdW", "program": "VASP 6.6.1", "qualified_as": {"net spin moment": "in its own antiferromagnetic order"}, "values": {"magnetic order": "antiferromagnetic", "net spin moment": 0.0, "spin moment of Re": 0.53}, "volume_above_measured_percent": 5.1}, {"method": "optB86b-vdW", "program": "VASP 6.6.1", "values": {"magnetic order": "none", "net spin moment": 0.0, "spin moment of Re": 0.0}, "volume_above_measured_percent": 2.0}, {"method": "optB88-vdW", "program": "VASP 6.6.1", "values": {"magnetic order": "none", "net spin moment": 0.0, "spin moment of Re": 0.0}, "volume_above_measured_percent": 3.1}, {"method": "PBE+D3", "program": "our DFT code", "values": {"magnetic order": "none", "net spin moment": 0.0, "spin moment of Re": 0.0}, "volume_above_measured_percent": 2.3, "vCPU_hours": 17, "longest_run": "Our DFT code, PBE+D3 relaxation (44 atoms, 72 k-points, spin-polarised, 13 steps): 25 min on 16 vCPUs (AMD EPYC)"}, {"method": "rev-vdW-DF2", "program": "VASP 6.6.1", "values": {"magnetic order": "none", "net spin moment": 0.0, "spin moment of Re": 0.0}, "volume_above_measured_percent": 2.3}, {"method": "revPBE+D3", "program": "our DFT code", "values": {"magnetic order": "none", "net spin moment": 0.0, "spin moment of Re": 0.0}, "volume_above_measured_percent": 2.5, "vCPU_hours": 3.9, "longest_run": "Our DFT code, revPBE+D3 relaxation (44 atoms, 72 k-points, spin-polarised, 14 steps): 6.8 min on 16 vCPUs (Intel Xeon)"}, {"method": "vdW-DF-cx", "program": "VASP 6.6.1", "values": {"magnetic order": "none", "net spin moment": 0.0, "spin moment of Re": 0.0}, "volume_above_measured_percent": 1.0}, {"method": "vdW-DF2", "program": "VASP 6.6.1", "qualified_as": {"net spin moment": "in its own antiferromagnetic order"}, "values": {"magnetic order": "antiferromagnetic", "net spin moment": 0.0, "spin moment of Re": 0.24}, "volume_above_measured_percent": 9.6}, {"method": "vdW-DF3-opt2", "program": "VASP 6.6.1", "values": {"magnetic order": "none", "net spin moment": 0.0, "spin moment of Re": 0.0}, "volume_above_measured_percent": 1.8}], "meta-GGAs": [{"method": "MS2", "program": "VASP 6.6.1", "qualified_as": {"net spin moment": "in its own antiferromagnetic order"}, "notes": ["In our tests on magnetic metals, MS2's runs in VASP on one structure settled in states up to 0.17 eV per atom apart."], "values": {"magnetic order": "antiferromagnetic", "net spin moment": 0.0, "spin moment of Re": 0.74}, "volume_above_measured_percent": 0.1}, {"method": "revTPSS", "program": "VASP 6.6.1", "values": {"magnetic order": "none", "net spin moment": 0.0, "spin moment of Re": 0.0}, "volume_above_measured_percent": 1.8}, {"method": "r²SCAN", "program": "our DFT code", "qualified_as": {"net spin moment": "in its own antiferromagnetic order"}, "values": {"magnetic order": "antiferromagnetic", "net spin moment": 0.0, "spin moment of Re": 0.9}, "volume_above_measured_percent": 0.4, "vCPU_hours": 3.3, "longest_run": "Our DFT code, r²SCAN single point with band energies (44 atoms, 256 k-points, bands at 68 k-points, spin-polarised): 3.3 min on 16 vCPUs (AMD EPYC)"}, {"method": "r²SCAN+D3", "program": "our DFT code", "qualified_as": {"magnetic order": "undecided", "net spin moment": "in its own antiferromagnetic order"}, "values": {"magnetic order": "antiferromagnetic", "net spin moment": 0.0, "spin moment of Re": 0.9}, "volume_above_measured_percent": -0.4, "vCPU_hours": 2.1, "longest_run": "Our DFT code, r²SCAN+D3 single point with band energies (44 atoms, 256 k-points, bands at 68 k-points, spin-polarised): 97 s on 16 vCPUs (AMD EPYC)"}, {"method": "r²SCAN+D4", "program": "our DFT code", "qualified_as": {"magnetic order": "undecided", "net spin moment": "in its own antiferromagnetic order"}, "values": {"magnetic order": "antiferromagnetic", "net spin moment": 0.0, "spin moment of Re": 0.9}, "volume_above_measured_percent": 0.4, "vCPU_hours": 3.4, "longest_run": "Our DFT code, r²SCAN+D4 single point with band energies (44 atoms, 256 k-points, bands at 68 k-points, spin-polarised): 3.3 min on 16 vCPUs (AMD EPYC)"}, {"method": "r²SCAN+rVV10", "program": "our DFT code", "qualified_as": {"magnetic order": "undecided", "net spin moment": "in its own antiferromagnetic order"}, "values": {"magnetic order": "antiferromagnetic", "net spin moment": 0.0, "spin moment of Re": 0.9}, "volume_above_measured_percent": -0.6, "vCPU_hours": 2.3, "longest_run": "Our DFT code, r²SCAN+rVV10 single point with band energies (44 atoms, 256 k-points, bands at 68 k-points, spin-polarised): 1.7 min on 16 vCPUs (AMD EPYC)"}], "hybrid functionals": [{"method": "B3LYP", "program": "our DFT code", "qualified_as": {"magnetic order": "undecided", "net spin moment": "in its own antiferromagnetic order"}, "values": {"magnetic order": "antiferromagnetic", "net spin moment": 0.0, "spin moment of Re": 0.78}, "volume_above_measured_percent": 3.7, "vCPU_hours": 52, "longest_run": "Our DFT code, B3LYP single point (44 atoms, 16 k-points, spin-polarised): 18 min on 32 vCPUs (Intel Xeon)"}, {"method": "HSE06", "program": "our DFT code", "qualified_as": {"magnetic order": "undecided"}, "values": {"magnetic order": "ferromagnetic", "net spin moment": 4.0, "spin moment of Re": 0.97}, "volume_above_measured_percent": -0.2, "vCPU_hours": 16, "longest_run": "Our DFT code, HSE06 single point (44 atoms, 16 k-points, spin-polarised): 12 min on 32 vCPUs (AMD EPYC)"}, {"method": "HSE06+D3", "program": "our DFT code", "qualified_as": {"magnetic order": "undecided"}, "values": {"magnetic order": "ferromagnetic", "net spin moment": 4.0, "spin moment of Re": 0.96}, "volume_above_measured_percent": -2.0, "vCPU_hours": 67, "longest_run": "Our DFT code, HSE06+D3 relaxation (44 atoms, 16 k-points, spin-polarised, 10 steps): 96 min on 32 vCPUs (AMD EPYC)"}, {"method": "HSEsol", "program": "our DFT code", "qualified_as": {"magnetic order": "undecided"}, "values": {"magnetic order": "ferromagnetic", "net spin moment": 4.0, "spin moment of Re": 0.94}, "volume_above_measured_percent": -2.6, "vCPU_hours": 29, "longest_run": "Our DFT code, HSEsol relaxation (44 atoms, 16 k-points, spin-polarised, 10 steps): 28 min on 32 vCPUs (AMD EPYC)"}, {"method": "PBE0", "program": "our DFT code", "qualified_as": {"magnetic order": "undecided"}, "values": {"magnetic order": "ferromagnetic", "net spin moment": 4.0, "spin moment of Re": 0.97}, "volume_above_measured_percent": -0.3, "vCPU_hours": 25, "longest_run": "Our DFT code, PBE0 single point (44 atoms, 16 k-points, spin-polarised): 18 min on 32 vCPUs (Intel Xeon)"}, {"method": "r²SCAN0", "program": "our DFT code", "qualified_as": {"magnetic order": "undecided"}, "values": {"magnetic order": "ferromagnetic", "net spin moment": 4.0, "spin moment of Re": 0.99}, "volume_above_measured_percent": -1.8, "vCPU_hours": 18, "longest_run": "Our DFT code, r²SCAN0 single point (44 atoms, 16 k-points, spin-polarised): 11 min on 32 vCPUs (AMD EPYC)"}, {"method": "r²SCANh", "program": "our DFT code", "qualified_as": {"magnetic order": "undecided"}, "values": {"magnetic order": "ferromagnetic", "net spin moment": 4.0, "spin moment of Re": 0.97}, "volume_above_measured_percent": -0.7, "vCPU_hours": 14, "longest_run": "Our DFT code, r²SCANh single point (44 atoms, 16 k-points, spin-polarised): 11 min on 32 vCPUs (AMD EPYC)"}]}, "without_a_value": [{"methods": ["SCAN in VASP"], "why": "Our set-up doesn't run it."}, {"methods": ["AM05 in VASP"], "why": "Our set-up doesn't run it."}, {"methods": ["LAK in VASP"], "why": "Our set-up doesn't run it."}, {"methods": ["r²SCAN in VASP"], "why": "It gave no result. The electrons did not reach self-consistency."}, {"methods": ["OFR2 in VASP"], "why": "Our set-up doesn't run it."}], "notes_on_the_results": {"notes_on_several_methods": [{"methods": ["BLYP", "PBE", "PBEsol", "revPBE", "RPBE", "BEEF-vdW", "optB86b-vdW", "optB88-vdW", "PBE+D3", "rev-vdW-DF2", "revPBE+D3", "vdW-DF-cx", "vdW-DF2", "vdW-DF3-opt2", "revTPSS", "B3LYP"], "note": "Its relaxed structure has space group I-4m2."}]}}